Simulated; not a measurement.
{"case": "Bi in place of Ge at the interface of GaAs on Ge(110)", "method": "The results below are calculated by density functional theory, and not measured. Each follows the name of its functional. The learned potential PET-MAD relaxed 122 starting structures. From its lowest and displacements of the best, r²SCAN in our DFT code (PAW, 500 eV, Gaussian smearing of 0.1 eV) relaxed 14 to 0.02 eV/Å on a shifted 3×2 k-mesh, and gave the listed sites' values on 8×6. The cell keeps the clean superlattice's size. HSE06, also in our DFT code, ran on the whole cell at r²SCAN's structures. Its value is its difference from r²SCAN on 3×2, added to r²SCAN's. Taking that on 2×2 instead moves the energies and shifts that are given by up to 0.01 eV. Band edges are the bulk crystal's in the same functional, placed in the cell by the potential at its atoms. A site has spin only where a moment is given. Nothing has spin–orbit coupling.", "check_against_measurements": "Eight partition energies, of B, P and As between Si or Ge and SiGe and of Be and Zn at junctions on GaAs and InP, were compared with values worked out from measured concentrations, after scaling to the measured alloy where that differed. r²SCAN had the preferred side right in all eight and missed them by 0.05 eV (root mean square), and HSE06 by 0.07 eV, against 0.12 eV for guessing no preference. Arsenic was tested only against Ge, and the values on Si are means over two ordered alloys, of which that with 25% Ge gave P no preference. No measurement tested the segregation energies to the interface itself, the shifts, the offsets, any interstitial, any other dopant or host, or any other sort of junction.", "numerical_checks": "In 13 cases at such junctions, r²SCAN single points in VASP came within 0.02 eV of our DFT code's for one segregation energy each and any shift, and a finer k-mesh moved those by up to 0.02 eV. A longer search found no lower site for that energy. In eight more, with Li, Na, Cu, Br, Tl, Pb, Sc and Cd, r²SCAN in VASP came within 0.03 eV.", "limits": "This is one ordered interface at 0 K, with one dopant atom in each cell. It has no steps, dislocations, vacancies, clusters or second phases, which can dominate a real sample, and nothing tests whether so much of the dopant would dissolve.", "interface": "Calculated figures here are r²SCAN's, unless another method is named. The cell is a coherent (110) superlattice of 28 Å of Ge and 28 Å of GaAs, in the diamond and zinc-blende structures, at r²SCAN's lattice constant of Ge (a = 5.676 Å). The GaAs is stretched by 0.2% in the plane. Each interface has as many Ge–Ga as Ge–As bonds, and so is neutral. The atoms and the period were relaxed in r²SCAN from the ideal lattice's sites. No intermixed or stepped interface was tried, and there are no dislocations.", "definitions": "The segregation energy is that of the cell with Bi on the lowest site found at the interface, less that with it on the lowest found in one side's interior, both in place of Ge. It is negative where the dopant prefers the interface, which reaches from about 4.0 Å under the boundary to 4.0 Å over it. The boundary is the height at which Ge, below, meets GaAs. The energies in sites count from that lowest site at the interface. Every cell is neutral and has one dopant, so in an interior too the dopants form a sheet. Its carriers can pass to the other side, 1 to 2 nm away, so that reference isn't a bulk crystal's at a set Fermi level. The shift is the rise that the dopant gives to the bands of GaAs against those of Ge, from the electrostatic potential at each side's deep atoms, followed along its slope to the boundary. Only one of the cell's two interfaces is doped. An offset is the edge of GaAs less that of Ge. Bi was also tried as an interstitial, with DFT only where the potential put that near the lowest. Sites that replace different atoms are compared at the chemical potentials that the crystals Ge and GaAs set. It wasn't tried in place of As or Ga, where it may lie lower.", "warnings": ["There is no value at a lower density, so how far the results are from a lone dopant's is untested."], "dopant_density_in_1e14_per_cm2": 1.46, "segregation_energy_eV": {"from the interior of Ge": {"r2SCAN": 0.0, "HSE06": -0.02}}, "band_offset_shift_eV": {"r2SCAN": null, "HSE06": null}, "lowest_site_at_the_interface": {"relaxed_in": "r2SCAN", "place": "the first atomic layer of Ge", "sort": "in place of Ge", "height_over_the_boundary_A": -1.0, "neighbours": "3 Ge at 2.70 to 2.71 Å and 1 Ga at 2.71 Å", "replaces_atom": 79}, "band_offsets_eV": {"r2SCAN": {"clean": {"valence": -0.52, "conduction": 0.06}}, "HSE06": {"clean": {"valence": -0.56, "conduction": 0.02}}}, "sites": [{"relaxed_in": "r2SCAN", "place": "the interior of Ge", "sort": "in place of Ge", "height_over_the_boundary_A": -15.0, "neighbours": "4 Ge at 2.71 to 2.73 Å", "replaces_atom": 37, "counts_as_the_interface": false, "energy_eV": {"r2SCAN": 0.0, "HSE06": 0.02}}, {"relaxed_in": "r2SCAN", "place": "the fourth atomic layer of Ge", "sort": "in place of Ge", "height_over_the_boundary_A": -7.0, "neighbours": "4 Ge at 2.71 to 2.74 Å", "replaces_atom": 61, "counts_as_the_interface": false, "energy_eV": {"r2SCAN": 0.0}}, {"relaxed_in": "r2SCAN", "place": "the second atomic layer of Ge", "sort": "in place of Ge", "height_over_the_boundary_A": -3.0, "neighbours": "4 Ge at 2.71 to 2.74 Å", "replaces_atom": 73, "counts_as_the_interface": true, "energy_eV": {"r2SCAN": 0.06}, "band_offset_shift_eV": {"r2SCAN": null}}, {"relaxed_in": "r2SCAN", "place": "the second atomic layer of Ge", "sort": "in place of Ge", "height_over_the_boundary_A": -3.0, "neighbours": "4 Ge at 2.71 to 2.74 Å", "replaces_atom": 76, "counts_as_the_interface": true, "energy_eV": {"r2SCAN": 0.0, "HSE06": 0.02}, "band_offset_shift_eV": {"r2SCAN": null, "HSE06": null}}, {"relaxed_in": "r2SCAN", "place": "the first atomic layer of Ge", "sort": "in place of Ge", "height_over_the_boundary_A": -1.0, "neighbours": "3 Ge at 2.71 to 2.76 Å and 1 As at 2.77 Å", "replaces_atom": 82, "counts_as_the_interface": true, "energy_eV": {"r2SCAN": 0.01}, "band_offset_shift_eV": {"r2SCAN": null}}, {"relaxed_in": "r2SCAN", "place": "the first atomic layer of Ge", "sort": "in place of Ge", "height_over_the_boundary_A": -1.0, "neighbours": "3 Ge at 2.70 to 2.71 Å and 1 Ga at 2.71 Å", "replaces_atom": 79, "counts_as_the_interface": true, "energy_eV": {"r2SCAN": 0.0, "HSE06": 0.0}, "band_offset_shift_eV": {"r2SCAN": null, "HSE06": null}}], "change_in_an_electrons_potential_energy": {"about": "In r²SCAN, with the dopant on that lowest site: the median over the other atoms in slices of 4 Å, against the deep atoms of Ge.", "height_over_the_boundary_A": [-26, -22, -18, -14, -10, -6, -2, 2, 6, 10, 14, 18, 22, 26], "eV": [0.04, 0.05, 0.05, 0.02, -0.04, -0.15, -0.33, -0.34, -0.22, -0.14, -0.09, -0.05, -0.01, 0.02]}, "why_null": ["For r²SCAN's shift, HSE06's shift and a shift in sites: the doped cell has a partly filled band or bent bands, so that the shift depends on where it's read."], "structures": {"about": "Cartesian positions in Å, both relaxed in r²SCAN. The doped one has the lowest site at the interface, and began from PET-MAD's relaxed structure. Atoms count from 1.", "cell": [[6.9517, 0.0, 0.0], [0.0, 9.8311, 0.0], [0.0, 0.0, 56.123]], "boundary_z": 27.78, "clean": ["Ge 0.019 -0.013 0.738", "Ge 2.336 3.264 0.738", "Ge 4.653 6.541 0.738", "Ge 4.656 8.997 0.683", "Ge 0.021 2.443 0.683", "Ge 2.338 5.720 0.683", "Ge 1.227 8.964 2.706", "Ge 3.544 2.410 2.706", "Ge 5.861 5.687 2.706", "Ge 3.544 -0.049 2.719", "Ge 5.862 3.228 2.719", "Ge 1.227 6.505 2.719", "Ge 4.695 8.970 4.725", "Ge 0.060 2.416 4.725", "Ge 2.377 5.693 4.725", "Ge 0.061 -0.043 4.710", "Ge 2.378 3.234 4.710", "Ge 4.695 6.511 4.710", "Ge 3.538 -0.044 6.728", "Ge 5.855 3.233 6.728", "Ge 1.221 6.511 6.728", "Ge 1.220 8.970 6.718", "Ge 3.537 2.415 6.718", "Ge 5.854 5.692 6.718", "Ge 0.062 -0.043 8.726", "Ge 2.379 3.234 8.726", "Ge 4.696 6.511 8.726", "Ge 4.695 8.970 8.732", "Ge 0.061 2.416 8.732", "Ge 2.378 5.693 8.733", "Ge 1.219 8.970 10.732", "Ge 3.537 2.416 10.732", "Ge 5.854 5.693 10.732", "Ge 3.538 -0.043 10.737", "Ge 5.855 3.234 10.737", "Ge 1.220 6.511 10.737", "Ge 4.695 8.970 12.743", "Ge 0.060 2.416 12.743", "Ge 2.378 5.693 12.743", "Ge 0.061 -0.044 12.738", "Ge 2.379 3.234 12.738", "Ge 4.696 6.511 12.738", "Ge 3.537 -0.043 14.748", "Ge 5.854 3.234 14.748", "Ge 1.220 6.511 14.748", "Ge 1.219 8.970 14.744", "Ge 3.536 2.416 14.744", "Ge 5.853 5.693 14.744", "Ge 0.061 -0.043 16.750", "Ge 2.378 3.234 16.750", "Ge 4.696 6.511 16.750", "Ge 4.695 8.970 16.755", "Ge 0.060 2.416 16.755", "Ge 2.377 5.693 16.755", "Ge 1.218 8.970 18.755", "Ge 3.536 2.416 18.755", "Ge 5.853 5.693 18.755", "Ge 3.537 -0.043 18.761", "Ge 5.854 3.234 18.761", "Ge 1.219 6.511 18.761", "Ge 4.695 8.970 20.769", "Ge 0.060 2.416 20.769", "Ge 2.377 5.693 20.769", "Ge 0.061 -0.043 20.759", "Ge 2.378 3.234 20.759", "Ge 4.696 6.511 20.759", "Ge 3.536 -0.043 22.777", "Ge 5.853 3.234 22.777", "Ge 1.218 6.511 22.777", "Ge 1.218 8.970 22.762", "Ge 3.535 2.416 22.762", "Ge 5.852 5.694 22.762", "Ge 0.068 -0.048 24.769", "Ge 2.385 3.229 24.769", "Ge 4.702 6.506 24.769", "Ge 4.702 8.964 24.782", "Ge 0.067 2.410 24.782", "Ge 2.384 5.687 24.782", "Ge 1.179 8.997 26.805", "Ge 3.496 2.443 26.805", "Ge 5.813 5.721 26.805", "Ge 3.494 -0.013 26.750", "Ge 5.811 3.264 26.750", "Ge 1.176 6.541 26.750", "As 4.599 9.035 28.805", "As -0.036 2.481 28.805", "As 2.282 5.759 28.805", "Ga -0.019 0.012 28.759", "Ga 2.298 3.289 28.759", "Ga 4.615 6.566 28.759", "Ga 3.405 0.049 30.794", "Ga 5.722 3.326 30.794", "Ga 1.087 6.603 30.794", "As 1.091 9.059 30.805", "As 3.408 2.505 30.805", "As 5.725 5.782 30.805", "Ga -0.062 0.042 32.807", "Ga 2.255 3.319 32.807", "Ga 4.572 6.596 32.807", "As 4.573 9.054 32.792", "As -0.061 2.500 32.792", "As 2.256 5.777 32.792", "As 1.098 9.054 34.805", "As 3.415 2.500 34.805", "As 5.732 5.777 34.805", "Ga 3.414 0.042 34.797", "Ga 5.731 3.319 34.797", "Ga 1.097 6.596 34.797", "As 4.574 9.053 36.799", "As -0.061 2.499 36.799", "As 2.257 5.776 36.800", "Ga -0.061 0.042 36.806", "Ga 2.256 3.319 36.806", "Ga 4.573 6.596 36.806", "Ga 3.414 0.042 38.802", "Ga 5.732 3.319 38.802", "Ga 1.097 6.596 38.802", "As 1.098 9.053 38.806", "As 3.416 2.499 38.806", "As 5.733 5.776 38.806", "Ga -0.061 0.042 40.807", "Ga 2.256 3.319 40.807", "Ga 4.573 6.596 40.807", "As 4.574 9.053 40.804", "As -0.060 2.499 40.804", "As 2.257 5.776 40.804", "As 1.098 9.053 42.808", "As 3.416 2.499 42.808", "As 5.733 5.776 42.808", "Ga 3.415 0.042 42.805", "Ga 5.732 3.319 42.805", "Ga 1.097 6.596 42.805", "As 4.574 9.053 44.806", "As -0.060 2.499 44.806", "As 2.257 5.776 44.806", "Ga -0.061 0.042 44.810", "Ga 2.256 3.319 44.810", "Ga 4.573 6.596 44.810", "Ga 3.414 0.042 46.806", "Ga 5.732 3.319 46.806", "Ga 1.097 6.596 46.806", "As 1.098 9.054 46.812", "As 3.415 2.500 46.812", "As 5.733 5.777 46.812", "Ga -0.062 0.042 48.815", "Ga 2.255 3.319 48.815", "Ga 4.573 6.596 48.815", "As 4.574 9.054 48.806", "As -0.061 2.500 48.806", "As 2.257 5.777 48.806", "As 1.098 9.054 50.819", "As 3.415 2.500 50.820", "As 5.732 5.777 50.820", "Ga 3.414 0.043 50.805", "Ga 5.731 3.320 50.805", "Ga 1.097 6.597 50.805", "As 4.567 9.059 52.807", "As -0.068 2.505 52.807", "As 2.250 5.782 52.807", "Ga -0.071 0.049 52.818", "Ga 2.246 3.326 52.818", "Ga 4.564 6.603 52.818", "Ga 3.457 0.012 54.852", "Ga 5.774 3.289 54.852", "Ga 1.140 6.566 54.852", "As 1.124 9.036 54.806", "As 3.441 2.481 54.806", "As 5.758 5.758 54.806"], "doped": ["Ge 0.019 -0.013 0.749", "Ge 2.336 3.264 0.750", "Ge 4.654 6.541 0.750", "Ge 4.658 8.997 0.693", "Ge 0.023 2.443 0.694", "Ge 2.340 5.720 0.694", "Ge 1.231 8.964 2.712", "Ge 3.548 2.410 2.713", "Ge 5.865 5.687 2.713", "Ge 3.547 -0.048 2.725", "Ge 5.864 3.229 2.726", "Ge 1.230 6.506 2.726", "Ge 4.700 8.969 4.726", "Ge 0.066 2.415 4.728", "Ge 2.383 5.692 4.728", "Ge 0.065 -0.042 4.712", "Ge 2.383 3.235 4.713", "Ge 4.700 6.512 4.714", "Ge 3.544 -0.043 6.725", "Ge 5.862 3.234 6.727", "Ge 1.227 6.511 6.727", "Ge 1.228 8.969 6.714", "Ge 3.545 2.415 6.717", "Ge 5.862 5.692 6.717", "Ge 0.071 -0.043 8.717", "Ge 2.388 3.234 8.720", "Ge 4.705 6.511 8.721", "Ge 4.706 8.969 8.724", "Ge 0.071 2.415 8.726", "Ge 2.388 5.692 8.727", "Ge 1.233 8.969 10.717", "Ge 3.549 2.415 10.722", "Ge 5.866 5.692 10.723", "Ge 3.549 -0.043 10.724", "Ge 5.866 3.234 10.727", "Ge 1.231 6.511 10.728", "Ge 4.711 8.969 12.723", "Ge 0.075 2.415 12.728", "Ge 2.392 5.692 12.729", "Ge 0.075 -0.043 12.717", "Ge 2.392 3.234 12.725", "Ge 4.709 6.511 12.726", "Ge 3.554 -0.043 14.724", "Ge 5.870 3.234 14.731", "Ge 1.235 6.512 14.731", "Ge 1.237 8.969 14.715", "Ge 3.554 2.414 14.726", "Ge 5.870 5.692 14.728", "Ge 0.079 -0.043 16.711", "Ge 2.397 3.234 16.729", "Ge 4.712 6.512 16.731", "Ge 4.716 8.969 16.723", "Ge 0.080 2.415 16.733", "Ge 2.395 5.692 16.734", "Ge 1.244 8.968 18.704", "Ge 3.556 2.416 18.731", "Ge 5.872 5.691 18.733", "Ge 3.557 -0.039 18.722", "Ge 5.873 3.234 18.738", "Ge 1.237 6.511 18.737", "Ge 4.722 8.970 20.722", "Ge 0.080 2.415 20.743", "Ge 2.396 5.689 20.744", "Ge 0.079 -0.042 20.692", "Ge 2.396 3.230 20.734", "Ge 4.709 6.517 20.732", "Ge 3.555 -0.046 22.720", "Ge 5.865 3.254 22.740", "Ge 1.232 6.503 22.752", "Ge 1.251 8.959 22.670", "Ge 3.560 2.405 22.732", "Ge 5.862 5.707 22.735", "Ge 0.000 0.032 24.545", "Ge 2.410 3.196 24.746", "Ge 4.729 6.494 24.764", "Ge 4.715 8.948 24.717", "Ge 0.066 2.461 24.757", "Ge 2.420 5.649 24.741", "Bi 1.166 9.021 26.831", "Ge 3.492 2.477 26.828", "Ge 5.795 5.700 26.824", "Ge 3.729 0.057 26.757", "Ge 5.802 3.258 26.759", "Ge 1.197 6.318 26.759", "As 4.567 9.024 28.901", "As -0.061 2.540 28.863", "As 2.292 5.726 28.866", "Ga -0.144 0.108 29.015", "Ga 2.304 3.261 28.819", "Ga 4.624 6.551 28.796", "Ga 3.371 0.059 30.879", "Ga 5.701 3.352 30.863", "Ga 1.067 6.593 30.844", "As 1.070 9.053 30.918", "As 3.396 2.503 30.873", "As 5.701 5.801 30.864", "Ga -0.094 0.052 32.903", "Ga 2.233 3.325 32.869", "Ga 4.548 6.611 32.868", "As 4.547 9.063 32.866", "As -0.082 2.507 32.851", "As 2.236 5.783 32.846", "As 1.075 9.059 34.883", "As 3.393 2.509 34.864", "As 5.710 5.784 34.859", "Ga 3.387 0.054 34.868", "Ga 5.709 3.327 34.856", "Ga 1.074 6.603 34.854", "As 4.552 9.061 36.861", "As -0.081 2.507 36.854", "As 2.236 5.784 36.851", "Ga -0.086 0.051 36.876", "Ga 2.234 3.328 36.863", "Ga 4.551 6.605 36.860", "Ga 3.393 0.050 38.860", "Ga 5.712 3.327 38.855", "Ga 1.077 6.604 38.854", "As 1.079 9.060 38.865", "As 3.397 2.506 38.857", "As 5.713 5.784 38.854", "Ga -0.080 0.050 40.862", "Ga 2.238 3.326 40.856", "Ga 4.555 6.603 40.855", "As 4.557 9.060 40.854", "As -0.078 2.506 40.850", "As 2.240 5.783 40.849", "As 1.083 9.059 42.854", "As 3.401 2.505 42.851", "As 5.718 5.782 42.849", "Ga 3.398 0.049 42.852", "Ga 5.715 3.326 42.850", "Ga 1.081 6.602 42.849", "As 4.562 9.058 44.845", "As -0.073 2.504 44.844", "As 2.244 5.781 44.843", "Ga -0.076 0.048 44.853", "Ga 2.242 3.324 44.851", "Ga 4.559 6.602 44.850", "Ga 3.403 0.047 46.843", "Ga 5.720 3.324 46.842", "Ga 1.086 6.601 46.842", "As 1.088 9.057 46.847", "As 3.405 2.503 46.846", "As 5.722 5.780 46.845", "Ga -0.071 0.046 48.847", "Ga 2.246 3.323 48.847", "Ga 4.564 6.600 48.846", "As 4.566 9.056 48.836", "As -0.068 2.502 48.835", "As 2.249 5.779 48.835", "As 1.093 9.055 50.844", "As 3.410 2.501 50.844", "As 5.727 5.778 50.844", "Ga 3.407 0.045 50.832", "Ga 5.724 3.322 50.832", "Ga 1.090 6.599 50.832", "As 4.564 9.059 52.826", "As -0.070 2.505 52.826", "As 2.247 5.782 52.826", "Ga -0.075 0.050 52.840", "Ga 2.242 3.327 52.840", "Ga 4.560 6.604 52.840", "Ga 3.455 0.013 54.869", "Ga 5.772 3.290 54.869", "Ga 1.138 6.567 54.869", "As 1.124 9.035 54.821", "As 3.441 2.481 54.821", "As 5.758 5.758 54.821"]}, "run_times": ["r²SCAN relaxation in our DFT code, 15 runs (168 atoms): 237 to 653 s each on 16 vCPUs (AMD EPYC, Intel Xeon).", "search of the dopant's sites with the learned potential PET-MAD (168 atoms): 425 s on 16 vCPUs (AMD EPYC).", "run in our DFT code that needed a larger machine, 2 runs (168 atoms): 406 to 702 s each on 16 vCPUs (AMD EPYC).", "r²SCAN single point in our DFT code, 9 runs (168 atoms): 299 to 1,368 s each on 32 vCPUs (AMD EPYC).", "r²SCAN single point in our DFT code, 12 runs (168 atoms): 106 to 630 s each on 16 vCPUs (AMD EPYC).", "HSE06 single point in our DFT code, 4 runs (168 atoms): 229 to 274 s each on 60 vCPUs (Intel Xeon).", "HSE06 single point in our DFT code, 4 runs (168 atoms): 191 to 330 s each on 32 vCPUs (AMD EPYC).", "r²SCAN band edges of a bulk crystal in our DFT code, 4 runs (2 atoms): 4 to 11 s each on 16 vCPUs (AMD EPYC).", "HSE06 band edges of a bulk crystal in our DFT code, 2 runs (2 atoms): 6 to 10 s each on 16 vCPUs (AMD EPYC)."]}